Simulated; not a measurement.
{"material": "ZnO with Na on 4.17% of the cation sites and Sc on 4.17% of the cation sites, stress-free", "series": ["ZnO with 2 Na on cation sites and 2 X on cation sites, in a cell of 48 formula units, stress-free: the element X changes", "ZnO with n Na on cation sites and n Sc on cation sites, in a cell of 48 formula units, stress-free: the number n changes"], "method": "Plane-wave PAW DFT in our DFT code, with static nuclei, in a neutral periodic cell of 48 formula units, Zn44Na2Sc2O48. Structures were searched with the learned potential PET-MAD, which also proposed the steps, and relaxed on r²SCAN+rVV10's forces at the k-point (¼, ¼, ¼). Values in r²SCAN, PBEsol and LDA are each relaxed again in that functional, on its own lattice, and HSE06's are single points on the r²SCAN+rVV10 structures. Energies, gaps and charges are taken on four k-points that include Γ, after a search for lower electronic states, which also tries spin in the main method, and in the others if the gap is narrow. A gap is between the last filled and the first empty level there, a defect's included. The smooth cutoff is centred at 570 eV, or 510 eV in HSE06. The cell's size and c/a are free, and it keeps its hexagonal or cubic shape. The cations are in one fixed quasi-random arrangement. Coordinations are Hoppe's effective ones, with their weighted bond lengths. The layered structure is the wurtzite's own cell, relaxed with each column's mean buckling held at zero, so it needn't be a minimum. Rock salt and zinc blende have a quasi-random arrangement of their own. Two cells' levels are lined up by the mean electrostatic potential at their O atoms. There is no vibrational, surface or interface energy.", "known_errors": ["The checks against measurements give mean differences, for r²SCAN+rVV10 unless another method is named. Our marks were set beforehand. A value's is in brackets, and changes between compositions or stresses have to be within 50% of their size, with 80% going the right way.", "The lattice constant a, against AlScN and GaScN films: 0.8% off on 13 values (mark 1%); the changes are 31% off; 9 of 9 go the right way. This met our marks.", "The ratio c/a, against AlScN, AlBN, GaScN and ZnMgO films: 0.9% off on 20 values (mark 1.5%); the changes are 33% off; 12 of 12 go the right way. This met our marks.", "The HSE06 gap, against AlScN, AlBN, AlYN and ZnMgO films: 12% off on 13 values (mark 10%); the changes are 39% off; 7 of 8 go the right way. This missed our marks.", "The dopant's share past which rock salt is lower than wurtzite, against where it first appears in films: 33% off on 4 values (mark 25%). This missed our marks. It's 49% against 35 to 40% in AlScN, 37% against 58% in ZnMgO, and 19% against 30% in AlCrN.", "Other dopants weren't checked, nor the effects of vacancies or strain.", "VASP's r²SCAN+rVV10 differs by 1% on 7 energies (of 339 meV per formula unit on average).", "In undoped crystals, on 33 energies (of 350 meV per formula unit on average), the differences from the RPA are 3% for r²SCAN+rVV10, 5% for r²SCAN, 9% for PBEsol, 6% for LDA and 4% for HSE06.", "A doped cell's stress-free phases are searched twice, the second time harder. So a lower form may remain.", "Another quasi-random arrangement of the dopants changed 36 energies between phases by 5% on average, and 27 meV per formula unit at most."], "energy_over_the_wurtzite_phase_meV_per_formula_unit": {"layered hexagonal (held flat)": {"r²SCAN+rVV10": 78.2, "r²SCAN": 89.9, "PBEsol": 94.0, "LDA": 92.8, "HSE06": 102.6, "methods_agree_on_the_sign": "yes"}, "rock salt": {"r²SCAN+rVV10": 92.9, "r²SCAN": 146.8, "PBEsol": 165.1, "LDA": 150.4, "HSE06": 204.0, "methods_agree_on_the_sign": "yes"}, "zinc blende": {"r²SCAN+rVV10": 31.0, "r²SCAN": 31.3, "PBEsol": 26.3, "LDA": 26.2, "HSE06": 36.4, "methods_agree_on_the_sign": "yes"}}, "lowest_of_these": {"r²SCAN+rVV10": "wurtzite", "r²SCAN": "wurtzite", "PBEsol": "wurtzite", "LDA": "wurtzite", "HSE06": "wurtzite"}, "changes": {"from": "ZnO, stress-free", "the layered hexagonal (held flat) phase's energy over the wurtzite phase's, in meV per formula unit": {"r²SCAN+rVV10": -29.4, "r²SCAN": -28.9, "PBEsol": -27.7, "LDA": -31.6, "HSE06": -28.6, "methods_agree_on_the_sign": "yes"}, "the rock salt phase's energy over the wurtzite phase's, in meV per formula unit": {"r²SCAN+rVV10": -58.8, "r²SCAN": -59.1, "PBEsol": -59.1, "LDA": -66.3, "HSE06": -59.4, "methods_agree_on_the_sign": "yes"}, "the zinc blende phase's energy over the wurtzite phase's, in meV per formula unit": {"r²SCAN+rVV10": 13.6, "r²SCAN": 13.3, "PBEsol": 12.3, "LDA": 13.0, "HSE06": 13.5, "methods_agree_on_the_sign": "yes"}, "the wurtzite phase's gap, in eV": {"r²SCAN+rVV10": 0.14, "r²SCAN": 0.13, "PBEsol": 0.15, "LDA": 0.15, "HSE06": 0.1, "methods_agree_on_the_sign": "yes"}, "the wurtzite phase's last filled and first empty levels, in eV": {"HSE06": [-0.02, 0.09]}}, "phases": {"wurtzite": {"search": "PET-MAD relaxed 51 starts, of which 51 kept this phase, and r²SCAN+rVV10 refined 2.", "r²SCAN+rVV10": {"a_A": 3.251, "c_A": 5.199, "c_over_a": 1.599, "mean_u": 0.3821, "least_and_most_buckling_of_a_column_A": [0.48, 0.65], "volume_per_cation_site_A3": 23.79, "by_element": {"Zn": {"coordination": 4.0, "bond_A": 1.967, "bader_charge_e": 1.29}, "Na": {"coordination": 4.0, "bond_A": 2.196, "bader_charge_e": 0.85}, "Sc": {"coordination": 4.0, "bond_A": 1.989, "bader_charge_e": 2.02}, "O": {"coordination": 3.9, "bond_A": 1.972, "bader_charge_e": -1.3}}}, "r²SCAN": {"a_A": 3.261, "c_A": 5.216}, "PBEsol": {"a_A": 3.254, "c_A": 5.219}, "LDA": {"a_A": 3.212, "c_A": 5.157}, "gap_eV": {"r²SCAN+rVV10": 1.35, "r²SCAN": 1.39, "PBEsol": 0.87, "LDA": 0.96, "HSE06": 2.67}}, "layered hexagonal (held flat)": {"r²SCAN+rVV10": {"a_A": 3.436, "c_A": 4.443, "c_over_a": 1.293, "mean_u": 0.5, "least_and_most_buckling_of_a_column_A": [0.0, 0.0], "volume_per_cation_site_A3": 22.71, "by_element": {"Zn": {"coordination": 4.4, "bond_A": 2.026, "bader_charge_e": 1.31}, "Na": {"coordination": 4.8, "bond_A": 2.213, "bader_charge_e": 0.85}, "Sc": {"coordination": 4.8, "bond_A": 2.047, "bader_charge_e": 2.05}, "O": {"coordination": 4.4, "bond_A": 2.032, "bader_charge_e": -1.32}}}, "r²SCAN": {"a_A": 3.442, "c_A": 4.469}, "PBEsol": {"a_A": 3.434, "c_A": 4.479}, "LDA": {"a_A": 3.396, "c_A": 4.411}, "gap_eV": {"r²SCAN+rVV10": 1.46, "r²SCAN": 1.51, "PBEsol": 0.98, "LDA": 1.09, "HSE06": 2.72}, "last_filled_and_first_empty_levels'_shifts_from_the_wurtzite_phase_eV": {"HSE06": [0.0, 0.05]}}, "rock salt": {"search": "PET-MAD relaxed 51 starts, of which 51 kept this phase, and r²SCAN+rVV10 refined 2.", "r²SCAN+rVV10": {"a_A": 4.272, "volume_per_cation_site_A3": 19.49, "by_element": {"Zn": {"coordination": 5.9, "bond_A": 2.128, "bader_charge_e": 1.33}, "Sc": {"coordination": 6.0, "bond_A": 2.113, "bader_charge_e": 2.07}, "Na": {"coordination": 6.0, "bond_A": 2.261, "bader_charge_e": 0.85}, "O": {"coordination": 5.9, "bond_A": 2.131, "bader_charge_e": -1.34}}}, "r²SCAN": {"a_A": 4.285}, "PBEsol": {"a_A": 4.282}, "LDA": {"a_A": 4.229}, "gap_eV": {"r²SCAN+rVV10": 1.73, "r²SCAN": 1.72, "PBEsol": 1.04, "LDA": 1.28, "HSE06": 2.93}, "last_filled_and_first_empty_levels'_shifts_from_the_wurtzite_phase_eV": {"HSE06": [0.03, 0.29]}}, "zinc blende": {"search": "PET-MAD relaxed 51 starts, of which 51 kept this phase, and r²SCAN+rVV10 refined 2.", "r²SCAN+rVV10": {"a_A": 4.566, "volume_per_cation_site_A3": 23.8, "by_element": {"Zn": {"coordination": 4.0, "bond_A": 1.966, "bader_charge_e": 1.28}, "Sc": {"coordination": 4.0, "bond_A": 1.985, "bader_charge_e": 2.01}, "Na": {"coordination": 4.0, "bond_A": 2.184, "bader_charge_e": 0.85}, "O": {"coordination": 3.9, "bond_A": 1.971, "bader_charge_e": -1.29}}}, "r²SCAN": {"a_A": 4.581}, "PBEsol": {"a_A": 4.575}, "LDA": {"a_A": 4.517}, "gap_eV": {"r²SCAN+rVV10": 0.97, "r²SCAN": 1.01, "PBEsol": 0.52, "LDA": 0.62, "HSE06": 2.17}, "last_filled_and_first_empty_levels'_shifts_from_the_wurtzite_phase_eV": {"HSE06": [0.37, -0.14]}}}, "r²SCAN+rVV10_structure_of_the_wurtzite_phase": {"cell_A": [[9.753, 0.0, 0.0], [0.0, 11.262, 0.0], [0.0, 0.0, 10.398]], "fractional_positions": {"Zn": "0.0005 0.0021 0.9986; 0.1669 0.2500 0.9966; 0.0008 0.1665 0.2503; 0.1606 0.4134 0.2466; 0.0006 0.9994 0.4998; 0.1640 0.2479 0.5014; 0.0010 0.1670 0.7488; 0.1665 0.4166 0.7527; 0.9997 0.4999 0.9993; 0.1653 0.7501 0.9977; 0.0043 0.6666 0.2530; 0.1658 0.9184 0.2485; 0.9927 0.4991 0.5050; 0.1615 0.7538 0.5024; 0.9994 0.6648 0.7497; 0.1653 0.9170 0.7512; 0.3324 0.0006 0.9948; 0.5009 0.2477 0.9996; 0.3315 0.1675 0.2476; 0.5025 0.4098 0.2431; 0.5024 0.2464 0.4993; 0.3348 0.1641 0.7487; 0.3322 0.5001 0.0098; 0.4969 0.7507 0.9938; 0.3287 0.6723 0.2486; 0.4984 0.9221 0.2485; 0.5020 0.7545 0.5070; 0.3303 0.6676 0.7511; 0.4997 0.9183 0.7507; 0.6675 0.0003 0.9982; 0.8332 0.2479 0.9987; 0.6688 0.1635 0.2496; 0.8370 0.4116 0.2506; 0.6674 0.9989 0.5005; 0.8326 0.2475 0.5018; 0.6655 0.1643 0.7478; 0.8334 0.4147 0.7517; 0.6683 0.4973 0.9980; 0.8376 0.7531 0.9966; 0.8367 0.9219 0.2523; 0.6723 0.4978 0.5071; 0.8355 0.7524 0.5047; 0.6698 0.6676 0.7548; 0.8355 0.9186 0.7499", "Na": "0.3346 0.0042 0.4977; 0.4986 0.4160 0.7575", "Sc": "0.3311 0.4989 0.4899; 0.6672 0.6693 0.2484", "O": "0.9996 0.0021 0.1879; 0.1639 0.2506 0.1864; 0.9988 0.1664 0.4402; 0.1575 0.4179 0.4382; 0.0003 0.0012 0.6902; 0.1670 0.2515 0.6916; 0.0002 0.1676 0.9388; 0.1681 0.4188 0.9429; 0.9978 0.5017 0.1901; 0.1649 0.7502 0.1879; 0.9972 0.6636 0.4420; 0.1514 0.9093 0.4326; 0.0002 0.4986 0.6933; 0.1640 0.7501 0.6918; 0.9996 0.6657 0.9405; 0.1644 0.9156 0.9432; 0.3323 0.0006 0.1876; 0.5032 0.2453 0.1909; 0.3314 0.1899 0.4307; 0.5068 0.4192 0.4382; 0.3318 0.9967 0.7092; 0.5005 0.2354 0.6839; 0.3332 0.1681 0.9416; 0.4986 0.4174 0.9695; 0.3320 0.5012 0.2060; 0.4974 0.7500 0.1877; 0.3338 0.6710 0.4406; 0.5174 0.9075 0.4319; 0.3172 0.5082 0.6769; 0.5007 0.7479 0.6954; 0.3317 0.6643 0.9419; 0.5014 0.9161 0.9432; 0.6692 0.9979 0.1879; 0.8338 0.2485 0.1892; 0.6694 0.1647 0.4387; 0.8330 0.4135 0.4394; 0.6684 0.9964 0.6907; 0.8336 0.2490 0.6913; 0.6675 0.1659 0.9392; 0.8344 0.4154 0.9428; 0.6705 0.5005 0.1946; 0.8369 0.7520 0.1909; 0.6683 0.6654 0.4397; 0.8340 0.9153 0.4405; 0.6822 0.5085 0.6901; 0.8350 0.7519 0.6931; 0.6685 0.6672 0.9489; 0.8346 0.9176 0.9404"}}, "run_times": ["one phase's search with PET-MAD, and its r²SCAN+rVV10 relaxations in our DFT code, 6 runs (96 atoms): 105 to 218 s each on 8 vCPUs (AMD EPYC, Intel Xeon).", "one route's r²SCAN+rVV10 relaxations and elastic bands in our DFT code, with starts and steps from PET-MAD (96 atoms): 2,253 s on 8 vCPUs (Intel Xeon).", "r²SCAN+rVV10 single points in our DFT code, with a search for lower electronic states and Bader charges (96 atoms): 995 s on 8 vCPUs (AMD EPYC).", "the phases, bands and saddle relaxed again in r²SCAN, in our DFT code, with steps from PET-MAD (96 atoms): 984 s on 8 vCPUs (Intel Xeon).", "r²SCAN single points in our DFT code, with a search for lower electronic states (96 atoms): 645 s on 8 vCPUs (Intel Xeon).", "the phases, bands and saddle relaxed again in PBEsol, in our DFT code, with steps from PET-MAD (96 atoms): 1,100 s on 8 vCPUs (Intel Xeon).", "PBEsol single points in our DFT code, with a search for lower electronic states (96 atoms): 244 s on 8 vCPUs (Intel Xeon).", "the phases, bands and saddle relaxed again in LDA, in our DFT code, with steps from PET-MAD (96 atoms): 481 s on 8 vCPUs (Intel Xeon).", "LDA single points in our DFT code, with a search for lower electronic states (96 atoms): 290 s on 8 vCPUs (Intel Xeon).", "HSE06 single points in our DFT code, with a search for lower electronic states (96 atoms): 60 s on one H100."]}